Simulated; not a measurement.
{"formula": "C6H2F4", "space_group": "C2/c", "property": "relaxed structure and formation energy", "method": {"name": "r²SCAN+rVV10", "program": "dft", "known_error": "On molecular and organic crystals with hydrogen in our tests, none with a Hubbard U, it put 14 formation energies 0.1 eV per atom below their measured enthalpies, and made volumes 5% too small, on average. Its competing phases and elements may have used any of our builds. Put on one zero, their energies agreed within 0.13 meV per atom in nine of ten, but about one magnetic run in fifty ended in another state."}, "notes": ["A learned potential took the relaxation's first steps, and DFT finished it. No distortion of lower symmetry was looked for, except any that an order of spins or orbitals brings, so the crystal may be unstable against one.", "The hull is built from a list of measured and predicted phases of these elements, in the same method. Most of those were relaxed by a learned potential and then loosely by DFT, which in a few left the potential's cell as it was.", "The cohesive energy is relative to free atoms, and not to free molecules.", "An organic compound can lie far above the hull and still keep, since its bonds change only over high barriers.", "The groups are judged by their atoms' distances, and leave out bonds to metals.", "A label such as C1 counts that element's sites, in the structure's order.", "The formation energy is relative to graphite, H₂ molecules and F₂ molecules.", "In a crystal of molecules, the gap in r²SCAN+rVV10 was typically 35 to 45% narrower than by G₀W₀ in our tests."], "values": {"formation_energy_eV_per_atom": -0.651, "energy_above_hull_meV_per_atom": 332, "cohesive_energy_eV_per_atom": 5.19, "band_gap_eV": 4.0, "gap_is_direct": true, "least_direct_gap_eV": 4.0, "density_g_per_cm3": 1.96, "volume_Å3_per_atom": 10.61, "magnetic_order": "none", "covalent_groups_of_non_metals_per_formula_unit": {"C6H2F4": 1}, "dimensions_of_bonding": 0, "is_polar": false, "nearest_neighbours_Å": {"C–H": 1.08, "C–F": 1.33}, "neighbours": {"C1, C2, C4 and C6": "1 F at 1.33 to 1.34 Å and 2 C at 1.38 to 1.39 Å", "C3 and C5": "1 H at 1.08 Å and 2 C at 1.38 to 1.39 Å (C–C–C 119 to 120°)", "H1 and H2": "1 C at 1.08 Å", "F1, F2, F3 and F4": "1 C at 1.33 to 1.34 Å"}, "lowest_mixture_of_other_formulas": [{"formula": "C", "share_of_atoms": 0.458}, {"formula": "HF", "space_group": "Cmc2_1", "share_of_atoms": 0.333, "formation_energy_eV_per_atom": -1.678, "structure_is_from": "our own calculations"}, {"formula": "CF4", "space_group": "C2/c", "share_of_atoms": 0.208, "formation_energy_eV_per_atom": -2.036, "structure_is_from": "the Materials Project"}], "energy_above_that_mixture_meV_per_atom": 332}, "structure": {"cell": {"a": 18.313, "b": 6.881, "c": 8.834, "beta": 113.84}, "sites": [["C", "8f", 0.0771, 0.2049, 0.2112], ["C", "8f", 0.0946, 0.3909, 0.2771], ["C", "8f", 0.1075, 0.0429, 0.3087], ["C", "8f", 0.1433, 0.4148, 0.4431], ["C", "8f", 0.1565, 0.0671, 0.4757], ["C", "8f", 0.1734, 0.2519, 0.5412], ["H", "8f", 0.0923, 0.1005, 0.7547], ["H", "8f", 0.1814, 0.0565, 0.0555], ["F", "8f", 0.0293, 0.1889, 0.0506], ["F", "8f", 0.064, 0.4539, 0.6822], ["F", "8f", 0.1607, 0.4069, 0.0066], ["F", "8f", 0.2199, 0.2795, 0.7021]], "relaxed_in": "r²SCAN+rVV10", "before_relaxation": {"source": "a measured one from the Crystallography Open Database", "space_group": "C2/c", "cell": {"a": 19.171, "b": 6.95, "c": 9.207, "beta": 116.19}, "sites": [["C", "8f", 0.0783, 0.2087, 0.2167], ["C", "8f", 0.0959, 0.3914, 0.2824], ["C", "8f", 0.1077, 0.0479, 0.3113], ["C", "8f", 0.1438, 0.4133, 0.4457], ["C", "8f", 0.1561, 0.0699, 0.4764], ["C", "8f", 0.1732, 0.252, 0.5412], ["H", "8f", 0.0962, 0.0805, 0.7693], ["H", "8f", 0.1785, 0.0317, 0.0507], ["F", "8f", 0.0312, 0.1934, 0.0575], ["F", "8f", 0.0664, 0.4535, 0.6889], ["F", "8f", 0.1611, 0.4103, 0.0095], ["F", "8f", 0.2194, 0.2779, 0.7002]]}}, "measured": ["Measured at 123 K: a = 19.171 Å, b = 6.950 Å, c = 9.207 Å and β = 116.19° (Journal of the American Chemical Society, 1998; COD 4116824). The relaxed volume is 7.5% smaller. In the measured cell, the relaxed fractional coordinates put every atom but H within 0.07 Å of its measured place, and every H within 0.19 Å. A measured place of H is often rough, above all where it was found with X-rays, which hardly see H and put it too near the atom that it is bonded to."], "notes_on_the_results": {"notes": ["Its volume ends 8% smaller than in the measured structure from which it began. The calculation leaves out thermal and zero-point expansion.", "The strongest bonds, judged by their lengths, form separate C₆H₂F₄ groups, and the shortest contact between those is H–F at 2.45 Å. Between atoms other than H it is F–F at 2.76 Å.", "Another structure of this formula, a measured one (COD 7212333) in space group P2_1/c, made of separate C₆H₂F₄ molecules whose atoms are bonded differently, lies 10 meV per atom below the crystal. That structure has a formation energy of −0.661 eV per atom and 10.9 Å³ per atom, and is listed with 48 atoms in its primitive cell. On its own mesh of k-points, that structure's gap is 4.4 eV in r²SCAN+rVV10.", "No moments survive from a start with parallel spins.", "The band gap is direct, at a point near k = (1, 0.33, 0). The valence bands are as high at a point near k = (0, 0.53, 0), to within 0.01 eV. The conduction bands are as low at the zone-boundary point k = (1, 0, 0), to within 0.01 eV. Here k is in the reciprocal axes of the conventional cell."]}, "run_times": {"relaxation_and_ground_state": ["The learned potential PET-MAD, first guess at the structure, which DFT may not use (48 atoms): 21 s on 4 vCPUs (Intel Xeon).", "r²SCAN+rVV10 single point (48 atoms, 16 k-points, spin-polarised): 11 s on 16 vCPUs (Intel Xeon).", "r²SCAN+rVV10 relaxation, 2 runs (48 atoms): 33 s (100 k-points, 2 steps) and 45 s (16 k-points, 11 steps) on 16 vCPUs (Intel Xeon).", "r²SCAN+rVV10 single point with band energies, 2 runs (48 atoms, 24 k-points): 16 s (bands at 25 k-points) and 29 s (bands at 63 k-points) on 16 vCPUs (Intel Xeon).", "Together these used 37 vCPU-minutes."]}}